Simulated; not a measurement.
{"formula": "C2H6AlCl3Te", "space_group": "Pbcm", "property": "electric field gradients and quadrupole couplings", "method": {"name": "r²SCAN+rVV10", "program": "dft", "known_error": "In our tests on 74 crystals, 83 quadrupole couplings of various elements lay typically 10% from the measured ones, and within 25% four times in five, though small ones can be far off."}, "notes": ["The gradients are for atoms at rest. Vzz is the tensor's principal value of largest size. A coupling is the size of eQVzz/h, for the isotope's tabulated quadrupole moment Q (Stone, IAEA, INDC(NDS)-0833, 2021). A site's number counts its element's sites in the structure's order.", "Spin–orbit coupling is left out, which can move the gradients at and beside Te. In our tests it moved some heavy elements' by next to nothing, and Bi's in Bi₂Se₃ by over half.", "Our tests had no ²H. Where water or a CH₃, NH₃ or NH₄ group turns, a measured coupling is an average, and can be far smaller.", "The remaining notes are on the crystal's structure and ground state.", "In a crystal of molecules, the gap in r²SCAN+rVV10 was typically 35 to 45% narrower than by G₀W₀ in our tests."], "structure": {"cell": {"a": 6.17, "b": 13.019, "c": 10.334}, "sites": [["Al", "4d", 0.0354, 0.0607, 0.25], ["C", "8e", 0.361, 0.6418, 0.6018], ["H", "8e", 0.2795, 0.6411, 0.5087], ["H", "8e", 0.4551, 0.7118, 0.615], ["H", "8e", 0.4607, 0.5737, 0.6138], ["Te", "4d", 0.1198, 0.8578, 0.25], ["Cl", "4d", 0.3092, 0.5775, 0.25], ["Cl", "8e", 0.1723, 0.1201, 0.0758]], "relaxed_in": "r²SCAN+rVV10", "starting_structure": "a measured one from the Crystallography Open Database"}, "values": {"sites": {"Al": {"Vzz_1e21_V_per_m2": 1.34, "asymmetry": 0.38, "isotope": "27Al", "quadrupole_coupling_size_MHz": 4.73, "highest_NQR_line_MHz": 1.38}, "C": {"Vzz_1e21_V_per_m2": 2.89, "asymmetry": 0.08}, "H1": {"Vzz_1e21_V_per_m2": 2.84, "asymmetry": 0.01, "isotope": "2H", "quadrupole_coupling_size_MHz": 0.196, "highest_NQR_line_MHz": 0.148}, "H2": {"Vzz_1e21_V_per_m2": 2.8, "asymmetry": 0.02, "isotope": "2H", "quadrupole_coupling_size_MHz": 0.194, "highest_NQR_line_MHz": 0.146}, "H3": {"Vzz_1e21_V_per_m2": 2.82, "asymmetry": 0.02, "isotope": "2H", "quadrupole_coupling_size_MHz": 0.195, "highest_NQR_line_MHz": 0.147}, "Te": {"Vzz_1e21_V_per_m2": -52.5, "asymmetry": 0.59}, "Cl1": {"Vzz_1e21_V_per_m2": 11.2, "asymmetry": 0.17, "Vzz_axis": "towards a neighbouring Al", "isotope": "35Cl", "quadrupole_coupling_size_MHz": 22.2, "highest_NQR_line_MHz": 11.2}, "Cl2": {"Vzz_1e21_V_per_m2": 11.9, "asymmetry": 0.06, "Vzz_axis": "towards a neighbouring Al", "isotope": "35Cl", "quadrupole_coupling_size_MHz": 23.5, "highest_NQR_line_MHz": 11.7}}}, "ground_state": {"method": "r²SCAN+rVV10", "program": "dft", "energy_above_hull_meV_per_atom": 75, "magnetic_order": "none"}, "notes_on_the_results": {"notes": ["By Löwdin's projections, Cl1's p orbital along the axis of Vzz holds 1.70 electrons, and the two across it 1.90 each on average; Cl2's p orbital along the axis of Vzz holds 1.70 electrons, and the two across it 1.90 each on average. These counts move charge from anions to cations, so they compare only between sites with like neighbours, and to about 0.03 electron. In our tests such counts followed large changes of a gradient, but not always those of about 10%."]}, "run_times": {"this_property": ["r²SCAN+rVV10 single point with electric field gradients (52 atoms, 54 k-points): 19 s on 16 vCPUs (AMD EPYC).", "r²SCAN+rVV10 single point (52 atoms, 54 k-points): 28 s on 16 vCPUs (AMD EPYC).", "Together these used 13 vCPU-minutes."]}}